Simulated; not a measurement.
{"step": "Ru(Me-amd)2(CO)2* + H* → Ru(Me-amd)(CO)2* + HMe-amd*", "covered_by": "H*, 16 in the cell, or 10.1 a nm²", "abbreviations": {"HMe-amd": "N,N'-dimethylacetamidine, C4H10N2", "Me-amd": "N,N'-dimethylacetamidinate, C4H9N2"}, "face": "Ru(0001)", "about": "Part of a network of reactions for the thermal atomic layer deposition of Ru on itself. The slab was cut from the crystal at rev-vdW-DF2's lattice (a = 2.711, c = 4.276 Å), and is 6.4 Å thick, with its lowest 50% of atoms held. In rev-vdW-DF2's tests of this slab with Cl, CO and an adatom, a finer k-mesh than the energies' moved an energy of adsorption by up to 0.01 eV (0.5%), a wider cell (where the site was the same) by 0.01 eV (0.6%), and more held layers by 0.07 eV (3.3%), where the percentages are of those energies' mean size.", "method": "Plane-wave PAW DFT in our DFT code. rev-vdW-DF2 made the structures and vibrations, from starts that learned potentials proposed, and r²SCAN+rVV10, optB88-vdW and RPBE are single points on those structures. optB88-vdW is close kin to rev-vdW-DF2, so their agreement shows little. RPBE has no dispersion, so it binds large fragments too weakly, to the slab and to each other. A star marks what is adsorbed. Energies are electronic, with no zero-point energy unless they say so. PET-MAD ran with D3 dispersion. The slab is Ru100, with its lowest 50 atoms held, in a cell of 1.59 nm² by 27.5 Å, with a dipole correction. Its k-mesh is 2×2 shifted for structures and 3×3 shifted for energies, which are extrapolated from a Gaussian smearing of 0.2 eV. Each energy had a search for lower electronic states. rev-vdW-DF2's also tested for a magnet, and the other methods have spin only where it found one. In a bond or a structure the slab's atoms are marked (s) and the layer's (l), and z is from the slab's highest atom under the layer alone. Atoms count as bonded within 1.22 times the sum of their covalent radii plus 0.1 Å, and hollows of different stacking aren't told apart. Wavenumbers are with the slab held still, so by the reduced mass the stretch of a bond to one of its atoms is too low, by up to about half where that atom is much the lighter. The layer is held still too, so the stretch of a heavy atom's bond to one of its light atoms can be several times too low. The layer's copies are spectators, and whatever the equation names is added to them. Every structure has that same count, which stay whole on the slab but are arranged anew, and its energy is taken against the layer alone, as its own search arranged it, which needn't be the lowest way. What is added can squeeze the spectators into the rest of a small cell, which can cost more than on a wide face at this coverage. Only a metal atom that is added, bare or in a complex, may bond to spectators, and not if one of its ligands is their like. Any other bond to one counts as another species, and so as another step. Whether such a layer would form, or last at a process's temperature, isn't tested here. Each reactant and product is at its lowest found, in a cell of its own with the whole layer. But Ru(Me-amd)2(CO)2* was sought by landing the free molecule, so a lower form may lie behind a barrier. A path may pass through such a form, and the values still count from the given one.", "the_layer_alone_in_rev-vdW-DF2": {"copies_by_their_bonds": {"H to 3 Ru": 16}}, "search": "The learned potential PET-MAD began 64 scans, tried tops in 192 further arrangements of the spectators, and refined the lowest. A further search put DFT's top on the clean face among the spectators. Another search began from a low pose of Ru(Me-amd)2(CO)2* that DFT had relaxed. DFT tried only the lowest few paths, and a lower one may exist. Moves between sites, of the spectators too, are taken to be faster than the step.", "known_errors": ["Against 15 barriers of small molecules on Ru, Rh, Ir and NiAl, derived from measurements (three are those of functionals that match molecular beams, one of them RPBE), the mean absolute error was 0.41 eV (46% of the mean size) in rev-vdW-DF2, 0.50 (55%) in r²SCAN+rVV10, 0.35 (39%) in optB88-vdW and 0.16 (18%) in RPBE. On average rev-vdW-DF2 put the 7 from the gas 0.56 eV (77%) too low, the 5 splittings on the surface 0.29 eV (31%) too low and the 3 recombinations 0.28 eV (22%) too high. In rev-vdW-DF2, 29 differences between them of over 0.2 eV (0.87 on average) were 58% off, and 86% had the right sign. So rev-vdW-DF2 missed our pass mark (0.2 eV and 25%, with differences under 50% off and 85% right in sign). RPBE met it. Trends between faces are barely tested. No measured case had a halogen, a precursor or a large ligand, or was on Mo or a silicide.", "In all 26 whole reactions that were checked against tabulated enthalpies (of metal halides, carbonyls and RuO₄), all four methods put the way from the gaseous precursor to the film too far uphill, by a mean 1.6 to 1.9 eV a molecule (47% to 57% of the mean size). Their spread doesn't show this error, and how it's shared among the steps is unknown.", "That check is of clean faces. Among spectators only two values were checked, water's binding among O on Ru and CO's barrier to burning among O on Rh (with 0.44 of a layer, against the measured 0.5), and the mean absolute error was 0.18 eV (20% of the mean size) in rev-vdW-DF2, 0.33 (37%) in r²SCAN+rVV10, 0.18 (21%) in optB88-vdW and 0.27 (30%) in RPBE. These are too few for a pass.", "A lower arrangement may exist. A fragment that is no step's reactant has seldom had such a start.", "Of 161 random states and tops on covered faces, a search twice as long from another seed found one lower by over 0.1 eV for 29 (18%), by 1.12 eV at most, and only a higher one for 25. It found one for 1 of the 2 that had none.", "In 14 random cases with no spin in the narrower cells, VASP's r²SCAN+rVV10 gave the saddles' heights over their two ends within 0.008 eV of this program's on average (1.0% of their mean size), and 0.04 eV at worst."], "outcome": "The top is a saddle that was converged on DFT's forces, with a negative curvature along its mode. DFT relaxations from its two sides gave the structures before and after it. Those could stop at 0.05 eV/Å, so either may be a shelf and no true minimum.", "top_above_the_reactants_eV": {"covered": {"rev-vdW-DF2": 1.4, "r²SCAN+rVV10": 1.57, "optB88-vdW": 1.38, "RPBE": 1.07, "range": "0.50 eV, 37% of their mean size (0.19 eV without RPBE)"}}, "rates": {"about": "By transition-state theory, at kT/h over the highest in free energy of the top and the two sides, with no tunnelling, diffusion or count of equivalent paths. Where two fragments meet, a constant is per site, and is to be multiplied by both coverages. The adsorbate's atoms vibrate harmonically on a rigid slab, with imaginary modes and those under 50 cm⁻¹ raised to that, which understates the entropy of what is loosely bound. They leave out the layer's own vibrations and the entropy of its arrangements. The products apart have no energy here, so no rise to them is counted.", "°C": [200, 300, 400], "forward": {"rev-vdW-DF2_zero_point_change_to_the_top_eV": -0.12, "rev-vdW-DF2_prefactor_over_the_top_at_300_°C_per_s": "4.8e+14", "log10_rate_constant_per_s": {"rev-vdW-DF2": [0.9, 3.4, 5.2], "r²SCAN+rVV10": [-0.9, 2.0, 4.0], "optB88-vdW": [1.1, 3.6, 5.4], "RPBE": [4.3, 6.3, 7.7], "range": [5.2, 4.3, 3.7], "range_without_RPBE": [2.0, 1.6, 1.4]}}}, "in_rev-vdW-DF2": {"apart": {"Ru(Me-amd)2(CO)2*": "Ru to 2 Ru; N to 1 Ru (×3); N to 2 Ru; C to 1 Ru", "H*": "H to 3 Ru"}, "along_the_path": {"before": {"eV_against_the_top_on_the_structures_mesh": -0.76, "parting_Ru1–N27_Å": 2.18, "forming_N27–H36_Å": 2.25, "bonded": "Ru to 2 Ru; N to 2 Ru; N to 1 Ru (×3); C to 1 Ru; H to 3 Ru"}, "top": {"eV_against_the_top_on_the_structures_mesh": 0.0, "parting_Ru1–N27_Å": 3.5, "forming_N27–H36_Å": 1.41, "bonded": "Ru to 3 Ru; N to 1 Ru (×4); C to 1 Ru; H to 2 Ru"}, "after": {"eV_against_the_top_on_the_structures_mesh": -0.33, "parting_Ru1–N27_Å": 3.68, "forming_N27–H36_Å": 1.05, "bonded": "Ru to 3 Ru; N to 1 Ru (×4); C to 1 Ru"}}, "at_the_top": {"bonds_to_the_slab_Å": {"Ru1–Ru(s)": [2.58, 2.69, 2.73], "N6–Ru(s)": [2.13], "N12–Ru(s)": [2.18], "N21–Ru(s)": [2.17], "N27–Ru(s)": [2.21], "C34–Ru(s)": [2.08], "H36–Ru(s)": [1.85, 2.01]}, "own_bonds_Å": {"Ru1–N6": 2.36, "C2–N6": 1.47, "Ru1–C7": 2.26, "N6–C7": 1.37, "C7–C8": 1.51, "Ru1–N12": 2.13, "C7–N12": 1.38, "N12–C13": 1.47, "C17–N21": 1.47, "N21–C22": 1.32, "C22–C23": 1.51, "C22–N27": 1.36, "N27–C28": 1.47, "Ru1–C32": 1.87, "C32–O33": 1.17, "Ru1–C34": 2.0, "C34–O35": 1.19}, "bader_charge_e": -0.67, "bader_charges_e": {"Ru1": 0.6, "C2": 0.32, "N6": -1.03, "C7": 0.79, "C8": 0.03, "N12": -1.02, "C13": 0.3, "C17": 0.32, "N21": -1.08, "C22": 1.01, "C23": 0.01, "N27": -1.06, "C28": 0.32, "C32": 0.82, "O33": -1.14, "C34": 0.69, "O35": -1.12}, "work_function_eV": {"the_layer_alone": 5.28, "with_it": 4.05}, "wavenumbers_cm-1": "988i 43 62 69 77 84 92 100 106 114 127 128 140 158 167 185 190 192 204 207 225 228 241 247 252 273 288 320 353 358 372 376 392 418 423 430 431 448 489 496 497 515 521 540 594 597 628 761 796 932 958 999 1001 1015 1017 1053 1071 1071 1085 1090 1094 1105 1108 1120 1125 1145 1314 1326 1343 1350 1358 1378 1389 1393 1399 1404 1408 1413 1418 1422 1427 1431 1434 1444 1447 1450 1457 1504 1715 1874 2882 2894 2905 2926 2939 2942 2961 2962 2975 2981 3008 3015 3020 3020 3041 3056 3062 3069", "to_the_nearest_spectators_Å": ["H36–H(l) 1.81", "H14–H(l) 1.98", "H18–H(l) 2.18"], "structure_Å": "Ru1 0.00 0.00 2.13; C2 -3.18 0.55 2.85; H3 -3.57 -0.31 2.29; H4 -2.85 0.19 3.84; H5 -4.01 1.27 2.96; N6 -2.07 1.13 2.09; C7 -1.14 1.83 2.82; C8 -1.47 2.40 4.18; H9 -0.98 1.85 5.00; H10 -1.13 3.44 4.22; H11 -2.55 2.38 4.35; N12 0.04 2.13 2.18; C13 1.04 2.83 3.00; H14 2.04 2.58 2.62; H15 0.99 2.52 4.05; H16 0.90 3.92 2.92; C17 -3.30 -3.16 3.09; H18 -4.09 -2.57 2.61; H19 -3.08 -2.71 4.07; H20 -3.71 -4.17 3.25; N21 -2.11 -3.17 2.23; C22 -0.99 -3.55 2.83; C23 -1.03 -4.15 4.21; H24 -1.84 -4.89 4.25; H25 -0.09 -4.66 4.45; H26 -1.21 -3.41 4.99; N27 0.19 -3.49 2.15; C28 1.43 -3.67 2.90; H29 1.41 -3.12 3.85; H30 2.26 -3.25 2.31; H31 1.67 -4.73 3.09; C32 -0.17 -0.80 3.80; O33 -0.24 -1.19 4.91; C34 1.93 -0.50 2.10; O35 2.84 -0.60 2.87; H36 0.17 -4.51 1.17; Ru(s) -1.12 -0.78 -0.07; Ru(s) 0.25 1.70 0.05; Ru(s) 1.62 -0.77 0.07; Ru(s) -2.45 1.54 0.03; Ru(s) -2.39 -3.07 0.08; Ru(s) 0.26 -3.10 -0.02; Ru(s) -1.10 -5.49 -0.04; H(l) 0.25 -6.31 1.02; H(l) 2.97 3.15 0.97; H(l) -5.16 -1.54 1.01"}}, "notes": ["Some of the clean face's values are from a cell of another width."], "doubts": ["Some of these results are doubtful; see the notes after them."], "notes_on_the_results": {"doubts": ["On the clean face, past the top the new bond has formed, but the products are still joined. DFT didn't follow the rest of the way, so the barrier may be too low."]}, "run_times": ["a search for a fragment's layers with the learned potential PET-MAD (138 atoms): 2,236 s on 16 vCPUs (AMD EPYC).", "anneals by molecular dynamics, and relaxations with a learned potential, and not DFT (116 atoms): 110 s on one shared H100.", "relaxations with a learned potential, and not DFT (116 atoms): 1 s on one shared H100.", "rev-vdW-DF2 relaxation of a slab in our DFT code, 5 runs (116 atoms): 65 to 207 s each on 16 vCPUs (AMD EPYC, Intel Xeon).", "rev-vdW-DF2 single point on a slab in our DFT code, with a search for lower electronic states, 3 runs (116 atoms): 39 to 868 s each on 16 vCPUs (AMD EPYC).", "a search for a fragment's poses with the learned potential PET-MAD (135 atoms): 962 s on 16 vCPUs (AMD EPYC).", "a search for a step's saddles with the learned potential PET-MAD, 5 runs (136 to 152 atoms): 725 to 8,207 s each on 16 vCPUs (AMD EPYC, Intel Xeon).", "a search for a fragment's poses among spectators with the learned potential PET-MAD (151 atoms): 1,421 s on 16 vCPUs (AMD EPYC).", "rev-vdW-DF2 search for a saddle and its ends in our DFT code, with the learned potential PET-MAD choosing the steps, 3 runs (152 atoms): 1,955 to 8,790 s each on 16 vCPUs (AMD EPYC, Intel Xeon).", "r²SCAN+rVV10 single point on a slab in our DFT code, with a search for lower electronic states, 2 runs (116 to 152 atoms): 326 to 1,008 s each on 16 vCPUs (AMD EPYC, Intel Xeon).", "optB88-vdW single point on a slab in our DFT code, with a search for lower electronic states, 2 runs (116 to 152 atoms): 128 to 488 s each on 16 vCPUs (AMD EPYC, Intel Xeon).", "RPBE single point on a slab in our DFT code, with a search for lower electronic states, 2 runs (116 to 152 atoms): 71 to 235 s each on 16 vCPUs (AMD EPYC, Intel Xeon).", "a run of our DFT code that needed more memory (152 atoms): 402 s on 16 vCPUs (AMD EPYC).", "rev-vdW-DF2 single point on a slab in our DFT code, with a search for lower electronic states (152 atoms): 436 s on 32 vCPUs (AMD EPYC).", "rev-vdW-DF2 force constants of an adsorbate by finite differences in our DFT code, 6 runs (152 atoms): 1,457 to 2,253 s each on 16 vCPUs (AMD EPYC, Intel Xeon)."]}